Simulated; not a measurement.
{"formula": "Pd6AlSe2", "space_group": "I4mm", "property": "electron–phonon coupling and superconductivity", "method": {"name": "Harmonic phonons and their coupling to the electrons by linear response in r²SCAN, without spin–orbit coupling, and then the isotropic Eliashberg equations, with an assumed μ* of 0.13, the conventional value (arXiv:cond-mat/9604124), which we take at the phonons' root mean square energy", "program": "dft", "known_error": "In our tests on 39 superconductors it gave 0.3 to 5.5 times the measured transition temperature, and typically 1.3 times, on 20 its λ was typically 1.5 times the value inferred from experiment, and a few metals that hardly superconduct, or don't, got transitions of up to 12 K."}, "notes": ["The mesh of phonons stands for a supercell 12 Å wide. The electrons' smearing of 0.4 eV, with which the phonons were calculated, can hide a weak charge-density wave. For the sums over the Fermi surface, the phonons and their coupling were interpolated onto a much denser mesh.", "Our own script gets the gap at 0 K, which is Δ and not 2Δ, from the isotropic transition by Mitrović's fit, the coherence length from that gap, and the penetration depth from λ and the plasma energy, as means over directions for a crystal without defects."], "caution": "Some of these results are doubtful; see the notes after them.", "values": {"electron_phonon_coupling_lambda": 0.51, "lambda_by_the_element_that_moves": {"Pd": 0.38, "Al": 0.01, "Se": 0.11}, "three_lowest_branches_share_of_lambda_percent": 39, "most_strongly_coupled_share_of_the_zone_that_gives_half_of_lambda_percent": 38, "superconducting_temperature_K": 0.7, "superconducting_temperature_at_other_mu_star_K": {"0.10": 1.2, "0.16": 0.37}, "superconducting_temperature_anisotropic_K": 0.84, "superconducting_temperature_by_mcmillans_formula_K": 0.82, "superconducting_temperature_by_allen_and_dynes_formula_K": 0.84, "superconducting_gap_meV": 0.11, "london_penetration_depth_nm": 83, "coherence_length_nm": 470, "sommerfeld_coefficient_with_phonon_enhancement_mJ_per_K2_per_mol_of_formula_units": 13, "states_of_both_spins_at_fermi_level_per_eV_per_atom": 0.42, "plasma_energy_eV": 2.9, "root_mean_square_fermi_speed_1e6_m_per_s": 0.36, "coupling_weighted_logarithmic_mean_phonon_energy_meV": 8.9, "coupling_weighted_root_mean_square_phonon_energy_meV": 12, "lambda_times_mean_square_phonon_energy_meV2": 72, "phonon_energy_below_which_half_of_lambda_lies_meV": 8.2, "highest_phonon_energy_meV": 34}, "structure": {"cell": {"a": 3.925, "c": 19.82}, "sites": [["Pd", "2a", 0, 0, 0], ["Pd", "2a", 0, 0, 0.2945], ["Pd", "4b", 0, 0.5, 0.0952], ["Pd", "4b", 0, 0.5, 0.4047], ["Al", "2a", 0, 0, 0.4981], ["Se", "2a", 0, 0, 0.1722], ["Se", "2a", 0, 0, 0.8176]], "relaxed_in": "r²SCAN", "starting_structure": "a calculated one, made by putting other elements into a structure from the Materials Project or the Crystallography Open Database and relaxing it with the learned potential PET-OMat"}, "ground_state": {"method": "r²SCAN", "program": "dft", "energy_above_hull_meV_per_atom": 28, "magnetic_order": "none"}, "notes_on_the_results": {"notes": ["The density of states is averaged over much less than 0.1 eV, and a mean over that range differs from it.", "The anisotropic transition temperature is from equations that let the gap vary over the Fermi surface, and follow the density of states away from the Fermi level. At a quarter of that temperature, the middle 90% of the states at the Fermi level have gaps of 0.071 to 0.168 meV, a spread of 84% of their mean. With a transition under 1 K, that spread is unsure, and isn't among the values.", "With an eighth of the points on the mesh for the Fermi surface, λ comes out within 1%, and the transition within 0.1 K. The full mesh's density of states is within 3% of the converged one. The phonons' own mesh wasn't refined. The phonons were calculated directly at none of the wavevectors that would double the primitive cell, so an instability there could be missed."]}, "run_times": {"this_property": ["r²SCAN single point, 2 runs (9 atoms): 14 s (64 k-points) and 18 s (675 k-points) on 4 vCPUs (Intel Xeon).", "r²SCAN relaxation (9 atoms, 256 k-points, 2 steps): 3 s on one H100 GPU.", "r²SCAN DFPT electron–phonon coupling with its ground state, Boltzmann resistivity and Eliashberg equations (9 atoms, 243 k-points, 9-point q-mesh, 4,608-point fine k- and q-mesh): 32 min on 60 vCPUs (Intel Xeon).", "Together these used 32 vCPU-hours and 3 s of an H100."]}}